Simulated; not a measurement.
{"formula": "Hf8FeCo2", "space_group": "C2/m", "property": "magnetic ground state among collinear orders", "method": {"name": "r²SCAN", "program": "dft", "known_error": "On metals of V to Ni other than oxides and halides in our tests, it told rightly whether a magnet has a net moment or is an antiferromagnet in 82 of 96, made strong magnets' net moments 14% too large on average, and gave moments to 13 of 22 that have no magnetic order. Its competing phases and elements may have used any of our builds. Put on one zero, their energies agreed within 0.13 meV per atom in nine of ten, but about one magnetic run in fifty ended in another state."}, "notes": ["The moments are spins alone, and a site's is that within a sphere whose radius is about 0.4 of its atom's shortest bond.", "A label such as Hf1 counts that element's sites, in the structure's order.", "The values with spin–orbit coupling rest on a further run, with no atom moved and the spins started along c. All the others leave it out.", "r²SCAN puts the magnetic metals Cr, Fe and Co too low in energy beside many of their compounds, so one that has been made can seem unstable, most of all where that element is among its competing phases.", "Plain r²SCAN's moments in the antiferromagnetic metals that we tested were about right where the measured ones are large, but 1 to 2 μB too high where those are about 2 μB or less. Plain r²SCAN also gives moments, small or large, to many metals that have no magnetic order."], "caution": "Some of these results are doubtful; see the notes after them.", "structure": {"cell": {"a": 15.259, "b": 4.575, "c": 6.02, "beta": 100.58}, "sites": [["Hf", "4i", 0.0889, 0, 0.4441], ["Hf", "4i", 0.1676, 0, 0.9643], ["Hf", "4i", 0.3056, 0, 0.6752], ["Hf", "4i", 0.4651, 0, 0.2433], ["Fe", "2a", 0, 0, 0], ["Co", "4i", 0.2956, 0, 0.2683]], "relaxed_in": "r²SCAN", "starting_structure": "a calculated one from the Alexandria database"}, "values": {"magnetic_order": "antiferromagnetic", "kind_of_order_is_decided_in_this_method": true, "net_moment_μB_per_formula_unit": 0.0, "site_moments_μB": {"Hf1": [0.04, -0.04], "Hf2": [0.03, -0.03], "Fe": [1.25, -1.25], "Co": [0.05, -0.05]}, "with_spin_orbit": {"sizes_of_spin_moments_μB": {"Fe": 1.27}}, "without_it_on_the_same_k_points": {"sizes_of_spin_moments_μB": {"Fe": 1.26}}, "list_of_orders": [{"order": "the ground state's order (spins opposed in all of the Fe–Fe pairs at 4.58 Å, all at 6.01 Å and half at 7.96 Å)", "energy_meV_per_magnetic_atom": -22}, {"order": "spins opposed in all of the Fe–Fe pairs at 4.58 Å, none at 6.01 Å and half at 7.96 Å", "energy_meV_per_magnetic_atom": -7.1}, {"order": "spins opposed in none of the Fe–Fe pairs at 4.58 Å, all at 6.01 Å and none at 7.96 Å", "energy_meV_per_magnetic_atom": -5.1}, {"order": "spins opposed in none of the Fe–Fe pairs at 4.58 Å, all at 6.01 Å and all at 7.96 Å", "energy_meV_per_magnetic_atom": -3.3}, {"order": "parallel spins on Fe", "energy_meV_per_magnetic_atom": 0}]}, "ground_state": {"method": "r²SCAN", "program": "dft", "energy_above_hull_meV_per_atom": 107}, "notes_on_the_results": {"notes": ["By their coarse meshes of k-points, the list's energies can be several meV off.", "Spins are opposed in all of the Fe–Fe pairs at 4.57 Å and in all at 6.02 Å. The spins form alternating (1 1 −1) layers, 3.6 Å apart.", "This is the lowest state found from 11 collinear starts. The list's distances and energies, per Fe, are from rougher runs with fewer k-points, on the structure relaxed from parallel spins. With the two compared states relaxed and with the full k-points, this state lies 23 meV per Fe below the state whose large Fe spins are parallel. The list leaves out further states, from −2.0 up."]}}